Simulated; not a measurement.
{"formula": "Cs2NiBr5", "space_group": "I4mm", "property": "electric field gradients and quadrupole couplings", "method": {"name": "r²SCAN+U+rVV10 (U = 2.4 eV on Ni)", "program": "our DFT code", "known_error": "In our tests on 74 crystals, none a known magnet or with a U, 83 quadrupole couplings lay typically 10% from the measured ones, but small ones can be far off, and in four salts with nearly degenerate d orbitals Fe's Mössbauer splittings were mostly 1.6 to 3 times too large."}, "notes": ["The gradients are for atoms at rest. Vzz is the tensor's principal value of largest size. A coupling is the size of eQVzz/h, for the isotope's tabulated quadrupole moment Q (Stone, IAEA, INDC(NDS)-0833, 2021). A site's number counts its element's sites in the structure's order.", "The gradient at Ni is less sure than the known error says. In our repeats of gradients over 0.3 × 10²¹ V/m² that passed our other checks, our DFT code's and VASP's sizes differed by over a quarter at 17 of 48 sites of Ni and 12 of 44 of Ir, against 4% of all others.", "The gradients are those of the magnetic state, whose order, uneven filling of the orbitals or slight distortion can give a site a gradient or an asymmetry that the structure's symmetry forbids. Where it makes a site's atoms differ, the largest is given. An NQR line leaves out the hyperfine field of that order, which would split it.", "The remaining notes are on the crystal's structure and ground state.", "In our tests on five chlorides and bromides, the gap in r²SCAN with a U was up to 1.5 eV too narrow.", "r²SCAN+U+rVV10 can choose the wrong magnetic order, or give one to a crystal that really has none."], "caution": "The crystal's structure or ground state is in some doubt; see the notes after the results.", "structure": {"cell": {"a": 7.527, "c": 10.152}, "sites": [["Cs", "4b", 0, 0.5, 0], ["Ni", "2a", 0, 0, 0.2149], ["Br", "2a", 0, 0, 0.9721], ["Br", "8c", 0.2239, 0.2239, 0.2514]], "relaxed_in": "r²SCAN+U+rVV10 (U = 2.4 eV on Ni)", "starting_structure": "a calculated one from the Open Quantum Materials Database"}, "values": {"sites": {"Cs": {"Vzz_1e21_V_per_m2": 5.15, "asymmetry": 0.05, "isotope": "133Cs", "quadrupole_coupling_size_MHz": 0.427, "highest_NQR_line_MHz": 0.092}, "Ni": {"Vzz_1e21_V_per_m2": 3.15, "asymmetry": 0.0, "isotope": "61Ni", "quadrupole_coupling_size_MHz": 12.4, "highest_NQR_line_MHz": 6.18}, "Br1": {"Vzz_1e21_V_per_m2": 25.9, "asymmetry": 0.0, "Vzz_axis": "along c (towards a neighbouring Ni)", "isotope": "79Br", "quadrupole_coupling_size_MHz": 194, "highest_NQR_line_MHz": 96.8}, "Br2": {"Vzz_1e21_V_per_m2": 41.3, "asymmetry": 0.22, "Vzz_axis": "towards a neighbouring Ni", "isotope": "79Br", "quadrupole_coupling_size_MHz": 308, "highest_NQR_line_MHz": 155}}}, "ground_state": {"method": "r²SCAN+U+rVV10", "program": "our DFT code", "energy_above_hull_meV_per_atom": 100, "magnetic_order": "ferromagnetic"}, "notes_on_the_results": {"notes": ["By Löwdin's projections, Br1's p orbital along the axis of Vzz holds 1.70 electrons, and the two across it 1.85 each on average; Br2's p orbital along the axis of Vzz holds 1.58 electrons, and the two across it 1.87 each on average. These counts move charge from anions to cations, so they compare only between sites with like neighbours, and to about 0.03 electron. In our tests such counts followed large changes of a gradient, but not always those of about 10%.", "The remaining notes are on the crystal's structure and ground state.", "The electrons with a U may settle in several states, and this is the lowest that a search found in this cell."]}, "run_times": {"this_property": ["Our DFT code, r²SCAN+U+rVV10 single point with electric field gradients (8 atoms, 256 k-points, spin-polarised): 41 s on 16 vCPUs (Intel Xeon).", "Our DFT code, r²SCAN+U+rVV10 single point (8 atoms, 256 k-points, spin-polarised): 47 s on 16 vCPUs (Intel Xeon).", "Together these used 23 vCPU-minutes."]}}